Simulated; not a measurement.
{"formula": "CuSCN", "space_group": "P6_3mc", "property": "spontaneous polarisation and its reversal", "method": {"name": "r²SCAN, with a search for a non-polar structure from which the Berry phase could be followed, at 0 K", "program": "The DFT code, with our own scripts for that search", "known_error": "The search can miss a real ferroelectric, as in our tests it did NaNO₂, which reverses by turning its groups."}, "notes": ["The remaining notes are on the crystal's structure and ground state.", "r²SCAN puts Cu's and Ag's filled d levels too high, so such a compound's gap is typically 0.6 to 1.1 eV too narrow, and can close."], "values": {"spontaneous_polarisation_μC_per_cm2": null, "switching_barrier_upper_bound_meV_per_atom": null, "polar_well_depth_upper_bound_meV_per_atom": null, "ideal_switching_field_upper_bound_MV_per_cm": null}, "structure": {"cell": {"a": 3.789, "c": 10.915}, "sites": [["Cu", "2b", "1/3", "2/3", 0], ["C", "2b", "1/3", "2/3", 0.2793], ["N", "2b", "1/3", "2/3", 0.1726], ["S", "2b", "1/3", "2/3", 0.4315]], "relaxed_in": "r²SCAN", "starting_structure": "a calculated one from the Materials Project"}, "ground_state": {"method": "r²SCAN", "program": "dft", "energy_above_hull_meV_per_atom": 286, "magnetic_order": "none"}, "notes_on_the_results": {"notes": ["No polarisation is given. It would be the change from a non-polar structure that lies halfway between the crystal and a copy with its whole polarisation reversed. No such structure was found in the crystal's own cell that the atoms could reach by moving directly, without colliding. A non-polar structure that leads to no such copy may still lie nearby. Each atom is taken straight to a nearby place of its kind in the reversed copy, so routes on which a group turns far, and most on which layers slide, aren't tried."]}}